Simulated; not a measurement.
{"formula": "InRuO4", "space_group": "P2_1/c", "property": "Bader charges", "method": {"name": "r²SCAN, with Bader's analysis of the density", "program": "our DFT code", "known_error": "In our tests on over 100 crystals, our DFT code's and VASP's mean charges of an element differed by 0.01 e in the median, and by about 0.3 e at most, in perchlorates, where our DFT code's match a calculation with all the electrons."}, "notes": ["Sites are numbered by element in the order of the structure's list, and are given only where an element's atoms differ by 0.05 e or more.", "A Bader charge is not an oxidation state: in a salt it's usually smaller, and in an alloy it also counts how the atoms share the space.", "Our own script averages the atoms' charges, and gives any maximum of the density on a bond between two like atoms of a non-metal or metalloid to those atoms.", "The remaining notes are on the crystal's structure and ground state.", "r²SCAN can choose the wrong magnetic order, or give one to a crystal that really has none."], "caution": "The crystal's structure or ground state is in some doubt; see the notes after the results.", "values": {"mean_charges_e": {"In": 2.03, "Ru": 2.18, "O": -1.05}, "charges_of_unlike_sites_e": {"O1": -1.09, "O2": -1.02}, "mean_basin_volumes_Å3": {"In": 11.6, "Ru": 9.9, "O": 12.2}}, "structure": {"cell": {"a": 5.678, "b": 4.74, "c": 5.579, "beta": 110.56}, "sites": [["In", "2a", 0, 0, 0], ["Ru", "2d", 0.5, 0, 0.5], ["O", "4e", 0.1721, 0.1656, 0.377], ["O", "4e", 0.3704, 0.7123, 0.679]], "relaxed_in": "r²SCAN", "starting_structure": "a calculated one from the Alexandria database"}, "ground_state": {"method": "r²SCAN", "program": "our DFT code", "energy_above_hull_meV_per_atom": 5, "magnetic_order": "antiferromagnetic"}, "notes_on_the_results": {"notes": ["The remaining notes are on the crystal's structure and ground state.", "Without a U, the gap in r²SCAN of a compound with moments on an open d shell can be several times too narrow.", "The ground state leaves out spin–orbit coupling, which is strong on Ru, and can change or remove the moments, and with them the order and any gap."]}, "run_times": {"this_property": ["Our DFT code, r²SCAN single point with Bader charges (24 atoms, 144 k-points, spin-polarised): 78 s on 16 vCPUs (Intel Xeon)."]}}